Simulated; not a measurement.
{"formula": "Sc2NiGe2", "space_group": "C2/m", "property": "band gap", "method": {"name": "HSE06, without phonons or spin–orbit coupling", "program": "dft", "known_error": "In our tests HSE06 closed several narrow gaps, of up to 0.3 eV, and an optical one of 0.75 eV. A zero can also be false where the real crystal has a lower symmetry."}, "notes": ["The remaining notes are on the crystal's structure and ground state.", "r²SCAN can give a metal moments that are too large, or that the real one lacks, and can choose the wrong order."], "structure": {"cell": {"a": 9.852, "b": 4.044, "c": 9.604, "beta": 117.56}, "sites": [["Sc", "4i", 0.0058, 0, 0.3296], ["Sc", "4i", 0.1836, 0, 0.1048], ["Ni", "4i", 0.2771, 0, 0.6483], ["Ge", "4i", 0.3514, 0, 0.4328], ["Ge", "4i", 0.4786, 0, 0.1222]], "relaxed_in": "r²SCAN", "starting_structure": "a calculated one from the Open Quantum Materials Database"}, "values": {"band_gap_eV": 0.0, "sizes_of_the_largest_moments_within_atomic_spheres_μB": {"Sc": 0.21, "Ni": 0.11}}, "ground_state": {"method": "r²SCAN", "program": "dft", "energy_above_hull_meV_per_atom": 13, "band_gap_eV": 0.0, "magnetic_order": "ferromagnetic"}, "notes_on_the_results": {"notes": ["Neither spin has a gap at the Fermi level in HSE06."]}, "run_times": {"this_property": ["HSE06 single point with band energies (10 atoms, 100 k-points, bands at 13 k-points, spin-polarised): 66 s on 16 vCPUs (AMD EPYC)."]}}